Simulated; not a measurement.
{"formula": "La3Ni3Zn", "space_group": "Cmcm", "property": "vacancy", "of": {"defect": "Ni vacancy", "site": ["Ni", "8f", 0, 0.4286, 0.5829], "charge": 0}, "method": {"name": "r²SCAN supercell, relaxed in a fixed cell", "program": "dft", "known_error": "In 25 pure metals the vacancy's energy was 0.3 eV from the measured one on average and up to 1.1 eV off; no alloy or metallic compound was checked, and of magnetic compounds only two oxides, whose O vacancies were 0.3 and 0.9 eV too high."}, "notes": ["It is in a supercell of 70 atoms that repeats every 10.1 Å.", "In the compound the chemical potential of Ni is at most its element's, and wherever it is lower, the vacancy costs less by as much.", "An element's sites are numbered in the order in which the structure lists them."], "structure": {"cell": {"a": 4.284, "b": 10.061, "c": 13.655}, "sites": [["La", "4c", 0, 0.0067, 0.25], ["La", "8f", 0, 0.2877, 0.1043], ["Ni", "4c", 0, 0.7034, 0.25], ["Ni", "8f", 0, 0.4286, 0.5829], ["Zn", "4a", 0, 0, 0]], "relaxed_in": "r²SCAN", "starting_structure": "a calculated one from the Materials Project"}, "values": {"formation_energy_with_its_atom_put_in_its_element_eV": 0.88, "the_same_with_no_atom_moved_eV": 1.04, "element_as": "ferromagnetic fcc Ni (space group Fm-3m)", "change_of_net_moment_muB": 0.0}, "ground_state": {"method": "r²SCAN", "program": "dft", "energy_above_hull_meV_per_atom": 0, "magnetic_order": "none"}, "notes_on_the_results": {"notes": ["Of the sites that DFT relaxed, the cheapest is Ni2.", "Relaxing moves the nearest atoms: 2 Zn by 0.07 Å outwards; 2 Ni by 0.24 Å outwards on average; 2 La by 0.07 Å inwards on average.", "A learned potential (PET-OMat) gave DFT its first guesses, and found no other low minimum by pushing the atoms around this vacancy. Also relaxed: Ni1, 0.14 eV higher (its largest move is Ni's 0.17 Å)."]}, "run_times": {"this_property": ["The learned potential PET-OMat, relaxations of a supercell with a vacancy (69 atoms, 2 defect positions): 34 s on 16 vCPUs (AMD EPYC).", "r²SCAN relaxation in a fixed cell, 3 runs (18 k-points): from 2.1 min (70 atoms, 4 steps) to 5.2 min (69 atoms, 5 steps) on 16 vCPUs (Intel Xeon), summing to 10 min.", "r²SCAN single point, 10 runs: from 1.8 min (69 atoms, 18 k-points) to 13 min (69 atoms, 120 k-points) on 16 vCPUs, summing to 63 min.", "r²SCAN single point (14 atoms, 90 k-points): 41 s on 4 vCPUs (Intel Xeon).", "Together these used 20 vCPU-hours.", "Its runs, timed or not, include those on the perfect crystal, but not any shared ones behind its element's energy."]}}